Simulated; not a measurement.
{"formula": "PtGeSe", "space_group": "Pca2_1", "property": "second-order optical susceptibility", "method": {"name": "r²SCAN perturbation theory to third order, for the electrons at low frequency with the ions held", "program": "The DFT code, with our own scripts for the figures over directions", "known_error": "In our tests on CdTe, ZnGeP₂, GaAs and ZnO, whose gaps in r²SCAN are under 1.5 eV, the largest entries were 1.2, 1.2, 1.35 and 3.2 times those measured with infrared light (ZnO's by Zu et al., arXiv:2304.14532), and a smaller entry was far rougher."}, "notes": ["The response has local fields but no excitons, and keeps r²SCAN's own gap, which is about 1.1 eV on its k-mesh, though a mesh can miss the band edges.", "d is half of χ⁽²⁾, in Voigt's notation with x, y and z along a, b and c. Symmetry, and Kleinman's at low frequency, gives the entries that aren't listed, and all change sign in the inverted crystal.", "A powder's d is Kurtz and Perry's root mean square over orientations, which ignores phase matching. The largest d is a size, without its sign.", "The values leave out spin–orbit coupling."], "values": {"powder_d_pm_per_V": 52.0, "largest_d_with_pump_and_harmonic_polarised_alike_pm_per_V": 115, "light_polarised_for_that_d": "along c", "d_pm_per_V": {"d33": 115, "d31": -35.9, "d32": 16.5}, "refractive_indices_for_light_polarised": {"along a": 4.367, "along b": 4.361, "along c": 4.398}, "miller_ratio_pm_per_V": 0.009}, "structure": {"cell": {"a": 6.054, "b": 6.111, "c": 6.025}, "sites": [["Pt", "4a", -0.0095, 0.2605, 0], ["Ge", "4a", 0.1177, 0.6253, 0.1212], ["Se", "4a", 0.1166, 0.1368, 0.3886]], "relaxed_in": "r²SCAN", "starting_structure": "a measured one from the Crystallography Open Database"}, "ground_state": {"method": "r²SCAN", "program": "dft", "energy_above_hull_meV_per_atom": 0, "magnetic_order": "none"}, "notes_on_the_results": {"notes": ["Miller's ratio is the powder's d over the cube of the mean linear susceptibility. The run bounds its own numerical error at 0.86 pm/V in an entry of d.", "The remaining notes are on the crystal's structure and ground state.", "At its size, the gap in r²SCAN is typically 20 to 40% too narrow, by our tests, and can be under half the real one."]}, "run_times": {"this_property": ["r²SCAN DFPT Raman tensors and χ⁽²⁾ with their ground state (12 atoms, 4×4×4 k-mesh, 10×10×10 k-mesh for the density and further k-points of its own for the field's response): 10 min on 16 vCPUs (AMD EPYC)."]}}